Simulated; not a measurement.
{"formula": "Ca3Zn2P4", "space_group": "C2/m", "property": "optical response and colour of a metal", "method": {"name": "r²SCAN", "program": "dft", "known_error": "In our tests on 21 metals, its reflectance near 633 nm missed the measured one by 4 percentage points in the median, but by 19 to 28 in copper, TiN and AuAl₂, and in an earlier test by 38 in VN."}, "notes": ["The spectrum is that of independent particles, without local fields or spin–orbit coupling. The free electrons' damping isn't calculated, but taken as 0.1 eV. The transitions between bands are smeared by 0.1 eV, and their lifetimes, which would smooth peaks and dips, are left out.", "A reflectance is a flat surface's at normal incidence, and the colour is that of its mirror reflection in daylight. They and ε are means over polarisations. The film is free-standing and has that mean ε, and the sunlight is AM1.5G. The sphere is far smaller than the wavelength, and a value for a range is a mean over photon energy."], "caution": "Some of these results are doubtful; see the notes after them.", "values": {"unscreened_plasma_energy_of_free_electrons_eV": null, "polarisation_of_plasmon_and_onset": "none, as they are those of the mean ε", "lowest_plasmon_eV": null, "interband_onset_eV": null, "reflectance_percent": {"450 nm": 39, "550 nm": 34, "633 nm": 32, "650 nm": 31}, "permittivity_at_633_nm": {"ε1": 13, "ε2": 2.0}, "interband_ε2": {"0.5 eV": 0.62, "0.75 eV": 0.5, "1 eV": 0.47, "1.25 eV": 0.82, "1.5 eV": 1.0, "2 eV": 2.1, "3 eV": 10, "5 eV": 12}, "colour_CIELAB": {"L*": 65, "a*": 0, "b*": -6, "C*": 6}, "sunlight_absorbed_by_an_opaque_piece_percent": 68, "daylight_through_a_10_nm_film_percent": 54, "width_of_hyperbolic_range_eV": 0.0, "absorption_of_a_small_sphere_in_water_um2_per_um3": {"400 to 700 nm": 3.7, "700 to 1350 nm": 0.7}, "mean_interband_ε2_from_800_to_2500_nm": 0.66}, "structure": {"cell": {"a": 15.06, "b": 4.046, "c": 6.514, "beta": 112.95}, "sites": [["Ca", "2a", 0, 0, 0], ["Ca", "4i", 0.1421, 0, 0.571], ["Zn", "4i", 0.3286, 0, 0.0287], ["P", "4i", 0.207, 0, 0.198], ["P", "4i", 0.4933, 0, 0.3223]], "relaxed_in": "r²SCAN", "starting_structure": "a calculated one, made by putting other elements into a structure from the Materials Project or the Crystallography Open Database and relaxing it with the learned potential PET-OMat"}, "ground_state": {"method": "r²SCAN", "program": "dft", "energy_above_hull_meV_per_atom": 27, "magnetic_order": "none"}, "notes_on_the_results": {"notes": ["In this method it is a semimetal, whose few free carriers depend on how the Fermi level is smeared. Their plasma energy comes out about 0.8 eV (1.0 at 4° from c, 1.0 along b and 0.3 nearly perpendicular to the bc plane), which is too rough to count as a value, and the plasmon gets none either.", "Up to 8 eV, the mean ε₂ of the transitions between bands has a local peak of 15 at 3.9 eV. It is already over 1 at 0.3 eV, the lowest energy that is looked at, so no onset is given. But it falls under 1 higher up. Counting only energies below 5 eV, it stays there longest from 0.39 eV, and that stretch ends at 1.47 eV.", "At 633 nm, depending on the polarisation, the reflectance runs from 28 to 35%, a contrast of 7 points.", "The absorption of a small sphere of it in water has no strong, clear peak between 0.5 and 5 eV, but rises to 45 μm² per μm³ by 5 eV. The sphere's plasmon needs ε₁ near −3.5 and a small ε₂.", "From 4.50 eV to 4.91 eV, ε₁ is negative for one polarisation and positive for another, and that is the widest of several such stretches. But to count as hyperbolic it has to be larger in size than ε₂ in both, and no such range is 0.05 eV wide. Within that stretch it comes nearest at 4.80 eV, where ε is −1.8 + 12i at 44° from c and 2.3 + 16i at 21° from a.", "The remaining notes are on the crystal's structure and ground state.", "The ground state's bands, in r²SCAN, touch or overlap only slightly, and that functional can close a real gap."]}, "run_times": {"this_property": ["r²SCAN single point with independent-particle optics (9 atoms, 384 k-points, 68 empty bands): 13 min on 16 vCPUs (AMD EPYC)."]}}